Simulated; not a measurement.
{"formula": "FePd6Al", "space_group": "Cmmm", "property": "plasma frequency and Fermi velocity", "method": {"name": "r²SCAN", "program": "The DFT code and BoltzTraP2 26.3.1", "known_error": "In our tests on 28 metals, its plasma frequencies missed the measured ones by 13% in the median and were mostly too high, most of all in the magnets Fe and FeSn, at 1.7 and 2.6 times the measured."}, "notes": ["BoltzTraP2 interpolated the bands from 5219 irreducible k-points. The sums over the Fermi surface are at 300 K, without spin–orbit coupling. The plasma frequency is Drude's, unscreened. All electrons are taken to have one mean free path λ, which isn't calculated. Correlations that make electrons heavier are left out.", "These are the figures of the magnetic order that is given, and can change much with that order.", "The remaining notes are on the crystal's structure and ground state.", "r²SCAN puts the magnetic metals Cr, Fe and Co too low in energy beside many of their compounds, so one that has been made can seem unstable, most of all where that element is among its competing phases.", "r²SCAN can give a metal moments that are too large, or that the real one lacks, and can choose the wrong order."], "values": {"plasma_frequency_eV": 4.28, "rms_fermi_velocity_1e5_m_per_s": 4.78, "resistivity_times_mean_free_path_1e-16_ohm_m2": 15.5, "lowest_plasma_frequency_eV": 4.14, "highest_plasma_frequency_eV": 4.5, "resistivity_times_mean_free_path_along_best_axis_1e-16_ohm_m2": 13.6, "resistivity_times_mean_free_path_along_worst_axis_1e-16_ohm_m2": 17.0, "spin_polarisation_of_current_percent": 51}, "structure": {"cell": {"a": 7.46, "b": 7.769, "c": 4.009}, "sites": [["Fe", "2a", 0, 0, 0], ["Pd", "4e", 0.25, 0.25, 0], ["Pd", "4h", 0.2943, 0, 0.5], ["Pd", "4j", 0, 0.208, 0.5], ["Al", "2b", 0.5, 0, 0]], "relaxed_in": "r²SCAN", "starting_structure": "a calculated one from the Alexandria database"}, "ground_state": {"method": "r²SCAN", "program": "dft", "energy_above_hull_meV_per_atom": 25, "magnetic_order": "ferromagnetic"}, "notes_on_the_results": {"notes": ["The plasma frequency is 4.50 eV along a, 4.19 along c and 4.14 along b, with a root mean square of 4.28.", "The resistivity times λ is 13.6 × 10⁻¹⁶ Ω m² along a, 16.4 along b and 17.0 along c, with a harmonic mean of 15.5.", "The mean plasma frequency is 3.72 eV for the majority spin and 2.11 eV for the minority spin, which add in squares. In these sums the two spins have 0.16 and 0.28 states per eV and atom, with root-mean-square velocities of 6.91 and 2.95 × 10⁵ m/s. With one relaxation time, the current's spin polarisation is 51%, in favour of the majority spin."]}, "run_times": {"this_property": ["r²SCAN single point with band energies, 22 runs (8 atoms, 768 k-points, spin-polarised): from 20 s (bands at 364 k-points) to 33 s (bands at 522 k-points) on 16 vCPUs (AMD EPYC), summing to 9.1 min.", "BoltzTraP2, band interpolation and Boltzmann transport, 4 runs (8 atoms, 14 bands): from 14 s (283 irreducible k-points) to 32 s (1,884 irreducible k-points) on 4 vCPUs (AMD EPYC), summing to 78 s.", "BoltzTraP2, band interpolation and Boltzmann transport (8 atoms, 14 bands, 5,219 irreducible k-points): 1.7 min on 32 vCPUs (AMD EPYC).", "Together these used 3.4 vCPU-hours."]}}